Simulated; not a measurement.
{"formula": "Li2Cu2US4", "space_group": "C2/m", "property": "relaxed structure and formation energy", "method": {"name": "r²SCAN", "program": "dft", "known_error": "On compounds of Pa to Cm in our tests, with or without rVV10, it missed over 50 measured formation enthalpies by 0.07 to 0.08 eV per atom and 147 volumes by 2.2% on average. Its competing phases and elements may have used any of our builds. Put on one zero, their energies agreed within 0.13 meV per atom in nine of ten, but about one magnetic run in fifty ended in another state."}, "notes": ["A learned potential took the relaxation's first steps, and DFT finished it. No distortion of lower symmetry was looked for, except any that an order of spins or orbitals brings, so the crystal may be unstable against one.", "The values with spin–orbit coupling rest on a further run, with no atom moved and the spins started along c. All the others leave it out. With Pa to Cm we haven't tested the coupling's effect on the formation energy against measurement, and it can differ much between functionals and between programs.", "The hull is built from a list of measured and predicted phases of these elements, in the same method. Most of those were relaxed by a learned potential and then loosely by DFT, which in a few left the potential's cell as it was.", "In our tests the cohesive energies of 22 transition metals missed by 0.4 eV per atom on average, and a compound carries its elements' errors in proportion.", "In our tests the cohesive energies of Th to Cm missed by up to 1 eV per atom.", "A label such as S1 counts that element's sites, in the structure's order.", "The formation energy is relative to bcc Li, fcc Cu, α-U and orthorhombic S₈.", "Our list of phases has no other structure of this formula, so none was compared.", "A partly filled 5f shell has several states in r²SCAN, and a calculation can end in one that is up to 0.1 eV per atom above the lowest, with another gap and another ranking of the magnetic orders.", "The moments on uranium are the spins alone, without the orbital moment, which opposes the spin and is usually as large or larger. The real moments on uranium, and their order, may be quite different, or they may vanish.", "Uranium has no stable isotope, so this crystal is radioactive.", "Its gap is called direct or indirect in the zone of the magnetic cell, which is twice as large as the crystal's primitive cell and folds its bands. r²SCAN puts the filled 5f levels of uranium too high and the empty ones too low, so the real gap may be much wider than r²SCAN's.", "Its two gaps alone don't show whether spin–orbit coupling has inverted the bands.", "With spin–orbit coupling a gap in r²SCAN is usually too narrow, unless the bands are inverted, so it needn't be nearer the real one than the gap without.", "r²SCAN can choose the wrong magnetic order, or give one to a crystal that really has none."], "structure": {"cell": {"a": 13.805, "b": 3.777, "c": 7.549, "beta": 121.14}, "sites": [["Li", "4i", 0.141, 0, 0.7241], ["Cu", "4i", 0.3234, 0, 0.6157], ["U", "2a", 0, 0, 0], ["S", "4i", 0.2269, 0, 0.2528], ["S", "4i", 0.4848, 0, 0.2451]], "relaxed_in": "r²SCAN", "before_relaxation": {"source": "a calculated one from the Alexandria database", "space_group": "C2/m", "cell": {"a": 13.873, "b": 3.74, "c": 7.477, "beta": 120.88}, "sites": [["Li", "4i", 0.1402, 0, 0.7218], ["Cu", "4i", 0.3247, 0, 0.6162], ["U", "2a", 0, 0, 0], ["S", "4i", 0.2255, 0, 0.2465], ["S", "4i", 0.4844, 0, 0.2468]]}}, "values": {"formation_energy_eV_per_atom": -1.193, "energy_above_hull_meV_per_atom": 24, "cohesive_energy_eV_per_atom": 4.33, "band_gap_eV": 0.46, "gap_is_direct": false, "least_direct_gap_eV": 0.6, "density_g_per_cm3": 5.0, "volume_Å3_per_atom": 18.72, "magnetic_order": "antiferromagnetic", "kind_of_order_is_decided_in_this_method": true, "net_moment_μB_per_formula_unit": 0.0, "formation_energy_with_spin_orbit_eV_per_atom": -1.192, "band_gap_with_spin_orbit_eV": 0.29, "dimensions_of_bonding": 3, "is_polar": false, "nearest_neighbours_Å": {"Cu–S": 2.29, "Li–S": 2.57, "U–S": 2.7}, "neighbours": {"Li": "4 S (2 at 2.57 and 2 at 2.66 Å) [LiS₄ square, angles 87 to 95°]", "Cu": "4 S (1 at 2.29, 1 at 2.35 and 2 at 2.40 Å), 2 Cu at 2.66 Å, 1 Li at 3.02 Å and 2 U at 3.26 Å [CuS₄ tetrahedron, angles 104 to 112°]", "U": "6 S (2 at 2.70 and 4 at 2.73 Å) and 4 Cu at 3.26 Å [US₆ octahedron]", "S1": "3 Cu (1 at 2.35 and 2 at 2.40 Å), 2 Li at 2.57 Å and 1 U at 2.70 Å", "S2": "1 Cu at 2.29 Å, 2 Li at 2.66 Å and 2 U at 2.73 Å"}, "shortest_distances_of_other_pairs_Å": {"Li–U": 3.51, "Li–Li": 3.6, "U–U": 3.78}, "lowest_mixture_of_other_formulas": [{"formula": "Cu2U3S7", "space_group": "P6_3", "share_of_atoms": 0.364, "formation_energy_eV_per_atom": -1.486, "structure_is_from": "the Materials Project"}, {"formula": "Li2S", "space_group": "Fm-3m", "share_of_atoms": 0.333, "formation_energy_eV_per_atom": -1.511, "structure_is_from": "the Materials Project"}, {"formula": "Cu7US6", "space_group": "R3", "share_of_atoms": 0.283, "formation_energy_eV_per_atom": -0.61, "structure_is_by_analogy": true}, {"formula": "Cu", "share_of_atoms": 0.02}], "energy_above_that_mixture_meV_per_atom": 24}, "notes_on_the_results": {"notes": ["Through its 4 S, Li shares edges with 2 Li, 1 Cu and 1 U, and corners with 6 Cu and 4 U. Through its 4 S, Cu shares edges with 1 Li, 2 Cu and 2 U, and corners with 6 Li, 2 Cu (Cu–S–Cu 104°) and 1 U. Through its 6 S, U shares edges with 2 Li, 4 Cu and 2 U, and corners with 8 Li and 2 Cu."]}, "run_times": {"relaxation_and_ground_state": ["The learned potential PET-OMat, first guess at the structure, which DFT may not use (9 atoms): 10 s on 4 vCPUs (AMD EPYC).", "r²SCAN single point, 10 runs: from 10 s (9 atoms, 80 k-points, light settings) to 40 s (18 atoms, 40 k-points, spin-polarised, light settings) on 4 vCPUs (Intel Xeon), summing to 4.1 min.", "r²SCAN single point, 7 runs (spin-polarised): from 14 s (9 atoms, 240 k-points) to 54 s (36 atoms, 32 k-points, light settings) on 16 vCPUs (Intel Xeon), summing to 4.3 min.", "r²SCAN relaxation (9 atoms, 240 k-points, spin-polarised, 7 steps): 2.7 min on 16 vCPUs (Intel Xeon).", "r²SCAN single point with band energies, 4 runs (18 atoms, spin-polarised): from 8 s (40 k-points, bands at 12 k-points) to 40 s (120 k-points, bands at 122 k-points) on 16 vCPUs, summing to 1.9 min.", "r²SCAN+SOC single point with band energies, 2 runs (18 atoms, 40 k-points): 55 s (bands at 12 k-points) and 91 s (with a search for the band edges over many further k-points) on 16 vCPUs (Intel Xeon).", "Together these used 3.3 vCPU-hours."]}}